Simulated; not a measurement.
{"property": "hyperfine couplings of a paramagnetic defect, as ESR and ENDOR would see them", "host": "β-Ga₂O₃", "formula": "Ga2O3", "defect": "Si on a site of Ga next to a vacancy of Ga", "symbol": "Si_Ga–v_Ga", "charge": -1, "spin_S": "1/2", "lies_on": "site 1 of Ga's 2 kinds (4 O at a mean 1.84 Å in the crystal) and site 1 of Ga's 2 kinds (4 O at a mean 1.84 Å in the crystal)", "method": "Every coupling is calculated by DFT, and not measured, in the plane-wave PAW program VASP 6.6.1 (a patched build), with the tensors as in Szász, Hornos, Marsman and Gali (Phys. Rev. B 88, 075202). Each is under its method's name: the screened hybrid HSE06; DD-PBE0, an unscreened hybrid with a share of 1/ε∞ = 0.265 of exact exchange (with ε∞ from r²SCAN in our DFT code); the meta-GGA r²SCAN; or the GGA PBEsol. With less exact exchange a trapped carrier tends to spread further. The cell has 170 sites, on r²SCAN's lattice from our DFT code, with the Γ point alone, a cutoff of 405 eV and the PAW files Ga_d_GW, O and Si_GW. The starting structure and the spin came from an earlier search over sites, shapes and spins, in r²SCAN and HSE06 in our DFT code. HSE06 relaxed it at that spin, aiming at forces under 0.05 eV/Å. Each method was then made self-consistent at that one structure and spin, from HSE06's orbitals. The contact term includes VASP's perturbative term for the core's polarisation at O, which VASP finds with a GGA's potential in every method. It leaves out the frozen core's polarisation at Ga and Si. The calculation is scalar-relativistic, with no spin–orbit coupling, and so has no g shift and no orbital term. It has no vibrations either. Nuclear spins, moments and abundances are from EasySpin's table, after Stone (IAEA INDC(NDS)-0658 and 0650).", "lab_check": "For nuclei other than transition-metal guests' own, the method passed its check against 73 measured couplings of 45 centres: HSE06's median error in a coupling's size was 7%, with 65 within 30%. DD-PBE0's was 7%, r²SCAN's 10% and PBEsol's 19%. HSE06's median error in 16 measured quadrupole couplings' sizes was 8%, and 58 of 71 centres had the point group of their source's model. Signs weren't checked, and many of the measured values were read from abstracts or from others' tables. Another 8 measured centres have no finished calculation.", "known_error": "In tests in HSE06 on a few centres, the largest coupling of the atom with the most spin changed by up to 7% in a cell twice as large (5 centres, in SiC, AlN, Si₃N₄ and HfO₂), by up to 3% with a higher cutoff and finer grids (9 centres), and by under 1% when relaxed further (10). In the first two of those tests, weaker couplings changed by up to 11% and 6%. All of those were at the Γ point. For five more centres in smaller cells of InGaZnO₄, In₂O₃ and ZnO, three of them at a mean-value point, the higher cutoff and finer grids changed none by over 4%. In narrower gaps the spin reaches further, and the errors are larger: for Se⁺ in Si, in PBEsol, 512 sites on a mesh changed the nearest Si's coupling by about 20%, and a weaker one by over a factor of two. Each PAW file was tested on a few small radicals or free ions, against all-electron X2C in PySCF in the same functional, with the coupling's operator by our own code. Each isotope below has VASP's error in a for the worst test with s-like spin, and for the worst with pure p or d spin, whose a comes from polarisation alone, where there was such a test. Those errors are percentages of the all-electron HSE06 value, and a positive one lies on the side away from zero. With p or d spin, much of r²SCAN's and PBEsol's difference from HSE06 in a is this error in the core's treatment, so b and the atoms' spins compare the functionals more fairly. The field gradients weren't tested in that way. Quadrupole couplings of B, Zn, Ga, Ge and In may be somewhat off. Searching 61 defects again, with three times the random moves, found a lower state at 7 of their 183 stable charges (4%).", "definitions": "Couplings are for H = S·A·I, with the state's whole spin S, and include the sign of the isotope's magnetic moment. The isotropic part a is the contact term. The axial part b is half of the dipolar principal value of largest size, so an axial tensor has a + 2b along its axis and a − b across it. At g = 2, 28.0 MHz splits a line by 1 mT. Vzz is the electric field gradient's principal value of largest size, and η is |Vxx − Vyy|/|Vzz|. In the methods other than HSE06, b and Vzz are from the principal values whose axes lie nearest to HSE06's. An atom's spin is the net spin, in electrons, of all the space that is nearer to it than to any other atom, so a vacancy's is shared among its neighbours. The parts by angular momentum are those within its PAW sphere, which misses much of a diffuse orbital and can take in some of a neighbour's. Places are in Å from the defect's middle. They and the axes are in the Cartesian frame of the primitive cell below. A small v is a vacancy.", "notes": ["In the search this charge was never the lowest, at any Fermi level in the gap, so it would be seen only out of equilibrium, as after light or irradiation."], "structure_in_HSE06": {"in_words": "One Si lies between the sites, with 6 O at 1.74 to 1.86 Å. A 4-fold site of Ga is empty, 1.81 Å from the Si. A 4-fold site of Ga is empty, 1.82 Å from the Si. The two empty sites are 3.62 Å apart.", "atoms_as_element_x_y_z_spin": ["Si 0.00 -0.01 0.00 0.00", "O -0.33 1.32 1.27 0.01", "O -0.34 -1.33 1.27 0.01", "O 0.31 1.33 -1.23 0.00", "O 0.31 -1.34 -1.23 0.00", "O 1.63 -0.01 0.61 0.00", "O -1.65 0.00 -0.59 0.00", "O -2.83 -0.01 2.57 0.86", "O 2.84 0.01 -2.59 0.00"]}, "spin_on_all_atoms_by_element": {"HSE06": {"Ga": -0.02, "O": 1.02, "Si": 0.0}, "DD-PBE0": {"Ga": -0.01, "O": 1.02, "Si": 0.0}, "r²SCAN": {"Ga": -0.02, "O": 1.02, "Si": 0.0}, "PBEsol": {"Ga": -0.01, "O": 1.01, "Si": 0.0}}, "isotopes": {"²⁹Si": {"I": "1/2", "γ/2π_MHz/T": -8.465, "natural_abundance_percent": 4.6832, "tests_on_radicals": {"with s-like spin": {"all_electron_a_in_HSE06_MHz": -416, "VASP's_error_percent": {"HSE06": 1, "r²SCAN": -5, "PBEsol": 2}}, "with pure p spin": {"all_electron_a_in_HSE06_MHz": -145, "VASP's_error_percent": {"HSE06": 3, "r²SCAN": -15, "PBEsol": 8}}, "VASP's_error_in_b_in_HSE06_percent": -1}}, "¹⁷O": {"I": "5/2", "γ/2π_MHz/T": -5.774, "Q_barn": -0.0256, "natural_abundance_percent": 0.038, "tests_on_radicals": {"with s-like spin": {"all_electron_a_in_HSE06_MHz": -275, "VASP's_error_percent": {"HSE06": 3, "r²SCAN": 15, "PBEsol": 6}}, "with pure p spin": {"all_electron_a_in_HSE06_MHz": -58.8, "VASP's_error_percent": {"HSE06": 5, "r²SCAN": 69, "PBEsol": 19}}, "VASP's_error_in_b_in_HSE06_percent": 2}}, "⁶⁹Ga": {"I": "3/2", "γ/2π_MHz/T": 10.248, "Q_barn": 0.171, "natural_abundance_percent": 60.108, "tests_on_radicals": {"with s-like spin": {"all_electron_a_in_HSE06_MHz": 1783, "VASP's_error_percent": {"HSE06": -1, "r²SCAN": -3, "PBEsol": 0}}, "with pure p spin": {"all_electron_a_in_HSE06_MHz": -310, "VASP's_error_percent": {"HSE06": 22, "r²SCAN": 31, "PBEsol": 5}}, "VASP's_error_in_b_in_HSE06_percent": -2}}}, "about_the_shells": "No symmetry was imposed on the runs. The approximate point group has those of the crystal's operations that keep the nearby atoms within 0.07 Å (0.2 Å in a flexible network, if its bonds match), and the main spins and their couplings within 15%, in HSE06 or on a mesh if one was run. Spins and tensors are averaged over it, since the supercell and its k-point often have less symmetry than the defect. Where they split like nuclei by more than that, the group found is too low. A shell is the nuclei of one element that lie about as far from the defect's middle and whose principal values match within about 5% of the largest, by symmetry or by chance. Its values are their mean, and its place, neighbours and axis are those of one of them. Only the defect's own atoms, those with the most spin and the most strongly coupled are given, and none that lies nearly as close to the defect's image in the next cell. The values are for one frozen structure, whose spin can be gathered on fewer atoms than ESR finds. A real centre that hops or tunnels between like distortions shows their average, and one on another of the host's sites may differ.", "approximate_point_group": "Cs", "shells": [{"nucleus": "²⁹Si", "count": 1, "role": "the defect's own", "place_Å": "0.00 -0.01 0.00", "from_the_nearest_atom_with_the_most_spin_Å": 3.82, "neighbours": "6 O at 1.74 to 1.86 Å", "spin_on_each_atom": {"HSE06": 0.0, "DD-PBE0": 0.0, "r²SCAN": -0.001, "PBEsol": -0.001}, "isotropic_a_MHz": {"HSE06": 0.8, "DD-PBE0": 0.74, "r²SCAN": 2.36, "PBEsol": 4.52}, "axial_b_MHz": {"HSE06": -0.28, "DD-PBE0": -0.28, "r²SCAN": -0.28, "PBEsol": -0.26}, "principal_values_in_HSE06_MHz": [1.1, 1.07, 0.24], "axis_of_b_in_HSE06": "0.74 0.00 -0.67"}, {"nucleus": "¹⁷O", "count": 1, "role": "the one with the most spin in HSE06", "place_Å": "-2.83 -0.01 2.57", "neighbours": "3 Ga at 2.01 to 2.07 Å", "spin_on_each_atom": {"HSE06": 0.859, "DD-PBE0": 0.866, "r²SCAN": 0.779, "PBEsol": 0.599}, "spin_in_its_sphere_in_HSE06": {"s": 0.013, "p": 0.693}, "isotropic_a_MHz": {"HSE06": -51.0, "DD-PBE0": -52.2, "r²SCAN": -96.1, "PBEsol": -24.2}, "core's_part_of_a_in_HSE06_MHz": 110, "axial_b_MHz": {"HSE06": -128, "DD-PBE0": -129, "r²SCAN": -118, "PBEsol": -88.3}, "principal_values_in_HSE06_MHz": [-307, 77.3, 76.7], "axis_of_b_in_HSE06": "0.71 0.00 -0.71", "quadrupole_coupling_eQVzz/h_MHz": {"HSE06": -14.0, "DD-PBE0": -14.2, "r²SCAN": -12.3, "PBEsol": -8.02}, "η_in_HSE06": 0.02}, {"nucleus": "⁶⁹Ga", "count": 2, "place_Å": "-2.89 1.56 3.89", "from_the_nearest_atom_with_the_most_spin_Å": 2.05, "neighbours": "6 O at 1.91 to 2.05 Å", "spin_on_each_atom": {"HSE06": -0.005, "DD-PBE0": -0.005, "r²SCAN": -0.006, "PBEsol": -0.004}, "spin_in_its_sphere_in_HSE06": {"s": -0.005, "p": -0.005, "d": 0.003}, "isotropic_a_MHz": {"HSE06": -83.8, "DD-PBE0": -83.1, "r²SCAN": -87.9, "PBEsol": -70.8}, "axial_b_MHz": {"HSE06": 1.3, "DD-PBE0": 1.33, "r²SCAN": 0.9, "PBEsol": 0.79}, "principal_values_in_HSE06_MHz": [-85.4, -84.8, -81.2], "axis_of_b_in_HSE06": "-0.16 0.65 0.74", "quadrupole_coupling_eQVzz/h_MHz": {"HSE06": 11.1, "DD-PBE0": 11.2, "r²SCAN": 10.5, "PBEsol": 10.3}, "η_in_HSE06": 0.58}, {"nucleus": "⁶⁹Ga", "count": 1, "place_Å": "-4.65 0.00 1.72", "from_the_nearest_atom_with_the_most_spin_Å": 2.01, "neighbours": "6 O at 1.91 to 2.12 Å", "spin_on_each_atom": {"HSE06": -0.007, "DD-PBE0": -0.007, "r²SCAN": -0.007, "PBEsol": -0.005}, "spin_in_its_sphere_in_HSE06": {"s": -0.005, "p": -0.006, "d": 0.001}, "isotropic_a_MHz": {"HSE06": -79.3, "DD-PBE0": -78.6, "r²SCAN": -82.8, "PBEsol": -71.7}, "axial_b_MHz": {"HSE06": 0.73, "DD-PBE0": 0.74, "r²SCAN": 0.45, "PBEsol": 0.33}, "principal_values_in_HSE06_MHz": [-80.6, -79.6, -77.9], "axis_of_b_in_HSE06": "0.97 0.00 0.22", "quadrupole_coupling_eQVzz/h_MHz": {"HSE06": 11.4, "DD-PBE0": 11.4, "r²SCAN": 11.7, "PBEsol": 13.1}, "η_in_HSE06": 0.61}, {"nucleus": "¹⁷O", "count": 1, "place_Å": "-3.19 -0.02 5.01", "from_the_nearest_atom_with_the_most_spin_Å": 2.47, "neighbours": "3 Ga at 1.84 to 1.95 Å", "spin_on_each_atom": {"HSE06": 0.044, "DD-PBE0": 0.043, "r²SCAN": 0.051, "PBEsol": 0.059}, "spin_in_its_sphere_in_HSE06": {"s": 0.002, "p": 0.04}, "isotropic_a_MHz": {"HSE06": -10.3, "DD-PBE0": -10.8, "r²SCAN": -9.19, "PBEsol": -2.84}, "core's_part_of_a_in_HSE06_MHz": 6.44, "axial_b_MHz": {"HSE06": -8.31, "DD-PBE0": -8.1, "r²SCAN": -9.49, "PBEsol": -10.0}, "principal_values_in_HSE06_MHz": [-26.9, -2.04, -1.96], "axis_of_b_in_HSE06": "-0.21 0.00 0.98", "quadrupole_coupling_eQVzz/h_MHz": {"HSE06": 5.8, "DD-PBE0": 5.79, "r²SCAN": 5.61, "PBEsol": 5.44}, "η_in_HSE06": 0.4}, {"nucleus": "¹⁷O", "count": 2, "place_Å": "-4.79 1.52 3.19", "from_the_nearest_atom_with_the_most_spin_Å": 2.56, "neighbours": "4 Ga at 1.87 to 2.12 Å", "spin_on_each_atom": {"HSE06": 0.039, "DD-PBE0": 0.038, "r²SCAN": 0.045, "PBEsol": 0.045}, "spin_in_its_sphere_in_HSE06": {"s": 0.001, "p": 0.036}, "isotropic_a_MHz": {"HSE06": -7.11, "DD-PBE0": -7.38, "r²SCAN": -6.97, "PBEsol": -2.41}, "core's_part_of_a_in_HSE06_MHz": 5.91, "axial_b_MHz": {"HSE06": -7.46, "DD-PBE0": -7.28, "r²SCAN": -8.29, "PBEsol": -7.73}, "principal_values_in_HSE06_MHz": [-22.0, 0.47, 0.24], "axis_of_b_in_HSE06": "0.70 -0.70 -0.08", "quadrupole_coupling_eQVzz/h_MHz": {"HSE06": -2.3, "DD-PBE0": -2.29, "r²SCAN": -2.25, "PBEsol": -2.38}, "η_in_HSE06": 0.17}, {"nucleus": "⁶⁹Ga", "count": 1, "place_Å": "-2.76 -0.02 6.80", "from_the_nearest_atom_with_the_most_spin_Å": 4.24, "neighbours": "4 O at 1.84 Å", "spin_on_each_atom": {"HSE06": 0.004, "DD-PBE0": 0.004, "r²SCAN": 0.004, "PBEsol": 0.003}, "spin_in_its_sphere_in_HSE06": {"s": 0.001, "p": 0.004, "d": 0.002}, "isotropic_a_MHz": {"HSE06": 5.86, "DD-PBE0": 6.86, "r²SCAN": -1.98, "PBEsol": -9.25}, "axial_b_MHz": {"HSE06": 3.22, "DD-PBE0": 3.15, "r²SCAN": 3.56, "PBEsol": 3.35}, "principal_values_in_HSE06_MHz": [12.3, 2.7, 2.6], "axis_of_b_in_HSE06": "0.36 0.00 0.93", "quadrupole_coupling_eQVzz/h_MHz": {"HSE06": 18.1, "DD-PBE0": 18.1, "r²SCAN": 17.7, "PBEsol": 17.5}, "η_in_HSE06": 0.81}, {"nucleus": "⁶⁹Ga", "count": 2, "place_Å": "-6.14 1.56 4.49", "from_the_nearest_atom_with_the_most_spin_Å": 4.14, "neighbours": "4 O at 1.83 to 1.87 Å", "spin_on_each_atom": {"HSE06": 0.0, "DD-PBE0": 0.0, "r²SCAN": 0.0, "PBEsol": 0.0}, "spin_in_its_sphere_in_HSE06": {"d": 0.001}, "isotropic_a_MHz": {"HSE06": -5.54, "DD-PBE0": -5.01, "r²SCAN": -10.7, "PBEsol": -13.1}, "axial_b_MHz": {"HSE06": 0.73, "DD-PBE0": 0.71, "r²SCAN": 0.86, "PBEsol": 0.99}, "principal_values_in_HSE06_MHz": [-6.55, -5.99, -4.07], "axis_of_b_in_HSE06": "-0.69 -0.03 0.72", "quadrupole_coupling_eQVzz/h_MHz": {"HSE06": 16.3, "DD-PBE0": 16.3, "r²SCAN": 15.8, "PBEsol": 15.5}, "η_in_HSE06": 0.95}], "agreement_between_methods": {"about": "Each is against HSE06. The overlap is 1 − Σ|s − s′|/Σ(|s| + |s′|) over all atoms, and is 1 where their spins are the same. The counts and the mean are over the shells above that have a principal value of 5 MHz or more in HSE06, and the mean is of the changes' sizes, in the principal value whose axis lies nearest to that of HSE06's largest. DD-PBE0 has nearly HSE06's share of exact exchange in this host, so their agreement is little test.", "DD-PBE0": {"overlap_of_the_atoms'_spins": 0.99, "shells_with_the_same_sign_of_a": "7 of 7", "same_strongest_shell": true, "mean_change_in_the_largest_principal_value_percent": 3}, "r²SCAN": {"overlap_of_the_atoms'_spins": 0.92, "shells_with_the_same_sign_of_a": "6 of 7", "same_strongest_shell": true, "mean_change_in_the_largest_principal_value_percent": 24}, "PBEsol": {"overlap_of_the_atoms'_spins": 0.75, "shells_with_the_same_sign_of_a": "6 of 7", "same_strongest_shell": true, "mean_change_in_the_largest_principal_value_percent": 48}}, "host_crystal": {"space_group": "C2/m", "primitive_cell_Å": ["0.0000 3.0398 0.0000", "-1.3888 0.0000 5.6410", "6.1283 -1.5199 0.0022"], "supercell_matrix": [[-2, -2, -1], [-4, 1, 0], [1, -1, -2]], "nearest_image_Å": 12.6}, "run_times": ["a rough start in PBEsol or PBEsol+U, an HSE06 relaxation, and the couplings in HSE06 and then in the three other methods, in VASP (169 atoms): 5,973 s on 32 vCPUs (AMD EPYC)."]}